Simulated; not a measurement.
{"formula": "Cs3H2Br", "space_group": "P-3m1", "property": "electric field gradients and quadrupole couplings", "method": {"name": "r²SCAN+rVV10", "program": "dft", "known_error": "In our tests on 74 crystals, 83 quadrupole couplings of various elements lay typically 10% from the measured ones, and within 25% four times in five, though small ones can be far off."}, "notes": ["The gradients are for atoms at rest. Vzz is the tensor's principal value of largest size. A coupling is the size of eQVzz/h, for the isotope's tabulated quadrupole moment Q (Stone, IAEA, INDC(NDS)-0833, 2021). A site's number counts its element's sites in the structure's order.", "Our tests had no ²H.", "The remaining notes are on the crystal's structure and ground state.", "The gap in r²SCAN+rVV10 is typically 20 to 30% too narrow, by our tests."], "values": {"sites": {"Cs1": {"Vzz_1e21_V_per_m2": 4.8, "asymmetry": 0.0, "isotope": "133Cs", "quadrupole_coupling_size_MHz": 0.399, "highest_NQR_line_MHz": 0.085}, "Cs2": {"Vzz_1e21_V_per_m2": -1.09, "asymmetry": 0.0, "isotope": "133Cs", "quadrupole_coupling_size_MHz": 0.09, "highest_NQR_line_MHz": 0.019}, "H": {"Vzz_1e21_V_per_m2": -0.016, "asymmetry": 0.0, "isotope": "2H", "quadrupole_coupling_size_MHz": 0.0011, "highest_NQR_line_MHz": 0.0008}, "Br": {"Vzz_1e21_V_per_m2": 2.24, "asymmetry": 0.0, "Vzz_axis": "along c", "isotope": "79Br", "quadrupole_coupling_size_MHz": 16.7, "highest_NQR_line_MHz": 8.34}}}, "structure": {"cell": {"a": 4.672, "c": 11.492}, "sites": [["Cs", "1a", 0, 0, 0], ["Cs", "2d", "1/3", "2/3", 0.2991], ["H", "2d", "1/3", "2/3", 0.8503], ["Br", "1b", 0, 0, 0.5]], "relaxed_in": "r²SCAN+rVV10", "starting_structure": "a calculated one from the Open Quantum Materials Database"}, "ground_state": {"method": "r²SCAN+rVV10", "program": "dft", "energy_above_hull_meV_per_atom": 32, "magnetic_order": "none"}, "notes_on_the_results": {"notes": ["By Löwdin's projections, Br's p orbital along the axis of Vzz holds 1.78 electrons, and the two across it 1.81 each on average. These counts move charge from anions to cations, so they compare only between sites with like neighbours, and to about 0.03 electron. In our tests an imbalance of under 0.2 electron followed the gradient poorly."]}, "run_times": {"this_property": ["r²SCAN+rVV10 single point with electric field gradients (6 atoms, 243 k-points): 8 s on 4 vCPUs (Intel Xeon).", "r²SCAN+rVV10 single point (6 atoms, 243 k-points): 10 s on 4 vCPUs (Intel Xeon).", "Together these used 72 vCPU-seconds."]}}